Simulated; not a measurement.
{"formula": "MgAg5Sb", "space_group": "P4/mmm", "property": "Mössbauer parameters", "of": {"nucleus": "121Sb"}, "method": {"name": "r²SCAN", "program": "dft", "known_error": "In our tests its isomer shifts missed 16 measured ones by 0.5 mm/s on average, and its quadrupole couplings missed 83 measured ones of various elements, three of them Sb's, by 10% in the median."}, "notes": ["The parameters are for atoms at rest. Velocities are for the γ ray of 37.13 keV. The coupling is eQVzz, for the ground level's tabulated quadrupole moment Q of −543 mb (Stone, IAEA, INDC(NDS)-0833, 2021).", "The isomer shift is against InSb, from the density at the nucleus by a straight line that is fitted to the measured shifts of 16 sites. In our tests that line put InSb itself at +0.47 mm/s, and not at zero. How well it ranks similar crystals hasn't been tested.", "Spin–orbit coupling is left out, which can move the gradients at and beside Sb. In our tests it moved some heavy elements' by next to nothing, and Bi's in Bi₂Se₃ by over half."], "caution": "Some of these results are doubtful; see the notes after them.", "values": {"sites": {"Sb": {"isomer_shift_mm_per_s": -1.2, "quadrupole_coupling_mm_per_s": -3.37, "Vzz_1e21_V_per_m2": 7.69, "asymmetry": 0, "Vzz_axis": "along c"}}}, "structure": {"cell": {"a": 4.124, "c": 8.175}, "sites": [["Mg", "1a", 0, 0, 0], ["Ag", "1c", 0.5, 0.5, 0], ["Ag", "4i", 0, 0.5, 0.2519], ["Sb", "1d", 0.5, 0.5, 0.5]], "relaxed_in": "r²SCAN", "starting_structure": "a calculated one from the Alexandria database"}, "ground_state": {"method": "r²SCAN", "program": "dft", "energy_above_hull_meV_per_atom": 146, "magnetic_order": "none"}, "notes_on_the_results": {"notes": ["At Sb, a coarser mesh of k-points changes the quadrupole coupling by 0.29 mm/s.", "By Löwdin's projections, Sb's valence shell holds 1.84 s and 3.86 p electrons, of which the p orbital along the axis of Vzz holds 1.25 electrons, and the two across it 1.30 each on average. These counts move charge from anions to cations, so they compare only between sites with like neighbours, and to about 0.03 electron. In our tests an imbalance of under 0.2 electron followed the gradient poorly. In a few test crystals an s electron was worth about −19 mm/s of shift, and a p electron +1."]}, "run_times": {"this_property": ["r²SCAN single point with electric field gradients (7 atoms, 2,744 k-points): 18 s on 16 vCPUs (Intel Xeon).", "r²SCAN single point with electric field gradients (7 atoms, 1,280 k-points): 42 s on 4 vCPUs (Intel Xeon).", "r²SCAN single point (7 atoms, 648 k-points): 39 s on 4 vCPUs (Intel Xeon).", "Together these used 10 vCPU-minutes."]}}